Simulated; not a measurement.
{"formula": "KLiSe", "space_group": "P4/nmm", "property": "spin–orbit splittings at the band edges", "method": {"name": "r²SCAN with spin–orbit coupling", "program": "dft", "known_error": "In our tests on 11 semiconductors with no atom heavier than tellurium, r²SCAN's split-off energies were typically 5% under the measured ones (in Carrier and Wei, arXiv:cond-mat/0403409), while its gaps are usually too narrow, and its spin splittings have had only one test against measurement (Sakano et al., arXiv:1205.3005)."}, "notes": ["The bands, and so the gap, were made self-consistent with spin–orbit coupling, with no atom moved.", "The crystal has an inversion, which with time reversal keeps every level twofold, so no band's spins are split.", "The remaining notes are on the crystal's structure and ground state.", "The gap in r²SCAN is typically 20 to 30% too narrow, by our tests."], "caution": "The crystal's structure or ground state is in some doubt; see the notes after the results.", "values": {"r²SCAN_gap_without_the_coupling_eV": 3.22, "r²SCAN_gap_with_the_coupling_eV": 3.1, "valence_top_at": "Z", "conduction_bottom_at": "Γ", "valence_spin_splitting_meV": 0, "valence_spin_splitting_coefficient_α_eV_Å": 0, "conduction_spin_splitting_meV": 0, "conduction_spin_splitting_coefficient_α_eV_Å": 0}, "structure": {"origin_choice": 2, "cell": {"a": 4.498, "c": 7.227}, "sites": [["K", "2c", 0.25, 0.25, 0.3387], ["Li", "2a", 0.75, 0.25, 0], ["Se", "2c", 0.25, 0.25, 0.8076]], "relaxed_in": "r²SCAN", "starting_structure": "a measured one from the Crystallography Open Database"}, "ground_state": {"method": "r²SCAN", "program": "dft", "energy_above_hull_meV_per_atom": 0, "magnetic_order": "none"}, "notes_on_the_results": {"notes": ["Without the coupling, neither edge is a threefold level that lies clear of the other bands, so no split-off energy is given.", "The remaining notes are on the crystal's structure and ground state.", "Learned potentials relaxed some other structures of this formula and put them higher, and DFT didn't calculate them, so one may still be lower."]}, "run_times": {"this_property": ["r²SCAN+SOC single point with band energies (6 atoms, 64 k-points, with a search for the band edges over many further k-points): 6 s on 16 vCPUs (AMD EPYC)."]}}